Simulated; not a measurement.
{"material": "HfNI on PtSe₂", "family": "stacked monolayers of unlike semiconductors", "design": {"first": "PtSe2", "second": "HfNI"}, "what": "The band offsets of one monolayer on another. The barrier for an electron is the second sheet's conduction edge less the first's, and for a hole the first's valence edge less the second's. Where a sheet's two faces are of different elements, the one named last faces the other sheet. A polar sheet's free structure may be given either way up. No sheet's stability was tested. Structures are Cartesian, in Å.", "method": "Each free sheet is relaxed in r²SCAN+rVV10 within its structure type, after a rough relaxation in PBEsol. Its band edges against the vacuum are HSE06's, with r²SCAN's shift by spin–orbit coupling. A slightly strained common cell, relaxed in r²SCAN+rVV10, adds the dipole that joining makes. It stands for a twisted or incommensurate stack, on which the spacing and binding depend. The sheets' mixing of states and screening of each other are left out, as are excitons, and an alloy is one ordered cell. All is in VASP, without spin polarisation.", "check_against_measurements": {"summary": "No barrier for electrons was scored against a measurement in this family. Five between dichalcogenides of Mo, W or Pt were missed by 0.07 eV on average (Baranowski 2017, Li 2021, Catanzaro 2023, Zhao 2024, Zhang 2025). The one that was found for another sheet, from MoS₂ into BN, is converted from two measurements for holes that disagree (Xing 2020, Huberich 2026), and the calculation is 1.3 eV under their mean. The barrier for holes failed its check, mostly through doubtful measurements that it missed by up to 2.8 eV, as from WSe₂ into SnS₂ (Zribi 2019). It was 0.4 to 0.5 eV too small into BN from three dichalcogenides (Ulstrup 2019, Sushko 2020, Magorrian 2022), and 0.4 too large from MoSe₂ into PbI₂ (Xiao 2020). From WS₂ into GaS it is 0.97 eV, against 0.58 for stoichiometric GaS and 0.92 for a sulphur-poor film (Lu 2021). The least change below is a guess from those misses. No binding energy was checked.", "properties": {"barrier for electrons": {"bar": "unchecked", "least_change_taken_as_resolved": "0.6 eV"}}, "failed": {"barrier for holes": "an error in a change of 1.12 eV, against a bar of 0.35 and 1.07 for predicting no change, mostly through three doubtful measurements among nine"}}, "caution": "Some of these results are doubtful; see the notes after them.", "first": {"name": "PtSe2", "formula": "PtSe2", "structure_type": "octahedra, like CdI₂", "edges_against_the_facing_vacuum_eV": {"r2SCAN": {"valence": -5.928, "conduction": -4.34}, "HSE06": {"valence": -6.099, "conduction": -4.167}, "HSE06_with_spin_orbit_shift": {"valence": -5.895, "conduction": -4.154}}, "edges_in_this_cell's_zone": ["Γ", "0.49 Å⁻¹ from Γ"], "gap_eV": 1.741, "least_direct_gap_eV": 2.075, "vacuum_rise_from_far_to_facing_side_eV": 0.0, "before_relaxing": {"symbols": ["Se", "Pt", "Se"], "cell": [[3.6608, 0.0, 0.0], [-1.8304, 3.170346, 0.0], [0.0, 0.0, 16.888908]], "positions": [[-0.0, 2.113564, 7.0], [0.0, 0.0, 8.444454], [1.8304, 1.056782, 9.888908]]}, "relaxed": {"symbols": ["Se", "Pt", "Se"], "cell": [[3.688999, 0.0, 0.0], [-1.844499, 3.194767, 0.0], [0.0, 0.0, 16.65252]], "positions": [[-0.0, 2.129845, 7.0], [-0.0, 0.0, 8.32626], [1.844499, 1.064922, 9.65252]]}}, "second": {"name": "HfNI", "formula": "HfNI", "structure_type": "like β-ZrNCl", "edges_against_the_facing_vacuum_eV": {"r2SCAN": {"valence": -5.295, "conduction": -4.023}, "HSE06": {"valence": -5.589, "conduction": -3.805}, "HSE06_with_spin_orbit_shift": {"valence": -5.179, "conduction": -3.813}}, "edges_in_this_cell's_zone": ["Γ", "K"], "gap_eV": 1.367, "least_direct_gap_eV": 2.448, "vacuum_rise_from_far_to_facing_side_eV": 0.0, "before_relaxing": {"symbols": ["I", "Hf", "N", "N", "Hf", "I"], "cell": [[3.62, 0.0, 0.0], [-1.81, 3.135012, 0.0], [0.0, 0.0, 21.151908]], "positions": [[1.81, 1.045004, 7.0], [0.0, 0.0, 9.275954], [-0.0, 2.090008, 9.725954], [0.0, 0.0, 11.425954], [-0.0, 2.090008, 11.875954], [1.81, 1.045004, 14.151908]]}, "relaxed": {"symbols": ["I", "Hf", "N", "N", "Hf", "I"], "cell": [[3.686929, 0.0, 0.0], [-1.843465, 3.192975, 0.0], [0.0, 0.0, 20.91939]], "positions": [[1.843465, 1.064325, 7.0], [0.0, -0.0, 9.194117], [0.0, 2.12865, 9.592948], [0.0, -0.0, 11.326442], [0.0, 2.12865, 11.725273], [1.843465, 1.064325, 13.91939]]}}, "alignment": "type II, with electrons in PtSe₂ and holes in HfNI, 1.18 eV apart", "barriers_from_first_into_second_eV": {"electron": 0.183, "hole": -0.557}, "stack": {"principal_strains": [[-0.0003, -0.0003], [0.0003, 0.0003]], "spacing_A": 3.639, "rigid_binding_meV_per_A2": 14.75, "rise_of_second_sheet_by_the_dipole_eV": -0.159, "before_relaxing": {"symbols": ["Se", "Pt", "Se", "Se", "Pt", "Se", "Se", "Pt", "Se", "Se", "Pt", "Se", "Se", "Pt", "Se", "Se", "Pt", "Se", "Se", "Pt", "Se", "I", "Hf", "N", "N", "Hf", "I", "I", "Hf", "N", "N", "Hf", "I", "I", "Hf", "N", "N", "Hf", "I", "I", "Hf", "N", "N", "Hf", "I", "I", "Hf", "N", "N", "Hf", "I", "I", "Hf", "N", "N", "Hf", "I", "I", "Hf", "N", "N", "Hf", "I"], "cell": [[9.757437, 0.0, 0.0], [-4.87872, 8.450188, 0.0], [0.0, 0.0, 27.04591]], "positions": [[4.181758, 0.804779, 7.0], [6.272638, 1.20717, 8.32626], [4.878718, 2.816729, 9.65252], [3.484798, 4.426289, 7.0], [5.575677, 4.828679, 8.32626], [4.181758, 6.438238, 9.65252], [0.696959, 2.011949, 7.0], [2.787839, 2.414339, 8.32626], [1.393919, 4.023898, 9.65252], [2.787837, 8.047798, 7.0], [0.0, 0.0, 8.32626], [8.363517, 1.609559, 9.65252], [-1e-06, 5.633458, 7.0], [2.090878, 6.035849, 8.32626], [0.696959, 7.645408, 9.65252], [6.969597, 3.219119, 7.0], [-0.696961, 3.621509, 8.32626], [-2.09088, 5.231068, 9.65252], [-3.4848, 6.840628, 7.0], [-1.393921, 7.243018, 8.32626], [2.09088, 0.402389, 9.65252], [0.309998, 5.803459, 20.04591], [1.703918, 7.413018, 17.851793], [2.400878, 5.401069, 17.452962], [1.703918, 7.413018, 15.719468], [2.400878, 5.401069, 15.320637], [0.309998, 5.803459, 13.12652], [3.097838, 3.389119, 20.04591], [4.491758, 4.998679, 17.851793], [5.188717, 2.986729, 17.452962], [4.491758, 4.998679, 15.719468], [5.188717, 2.986729, 15.320637], [3.097838, 3.389119, 13.12652], [5.885677, 0.97478, 20.04591], [7.279597, 2.584339, 17.851793], [7.976557, 0.57239, 17.452962], [7.279597, 2.584339, 15.719468], [7.976557, 0.57239, 15.320637], [5.885677, 0.97478, 13.12652], [6.582636, 4.596289, 20.04591], [-1.780881, 6.205849, 17.851793], [-1.083921, 4.193899, 17.452962], [-1.780881, 6.205849, 15.719468], [-1.083921, 4.193899, 15.320637], [6.582636, 4.596289, 13.12652], [-0.386961, 2.181949, 20.04591], [1.006959, 3.791509, 17.851793], [1.703919, 1.77956, 17.452962], [1.006959, 3.791509, 15.719468], [1.703919, 1.77956, 15.320637], [-0.386961, 2.181949, 13.12652], [-2.477841, 8.217798, 20.04591], [3.794799, 1.37717, 17.851793], [-0.386962, 7.815408, 17.452962], [3.794799, 1.37717, 15.719468], [-0.386962, 7.815408, 15.320637], [-2.477841, 8.217798, 13.12652], [3.794797, 7.010628, 20.04591], [0.31, 0.17, 17.851793], [5.885676, 6.608238, 17.452962], [0.31, 0.17, 15.719468], [5.885676, 6.608238, 15.320637], [3.794797, 7.010628, 13.12652]]}, "relaxed": {"symbols": ["Se", "Pt", "Se", "Se", "Pt", "Se", "Se", "Pt", "Se", "Se", "Pt", "Se", "Se", "Pt", "Se", "Se", "Pt", "Se", "Se", "Pt", "Se", "I", "Hf", "N", "N", "Hf", "I", "I", "Hf", "N", "N", "Hf", "I", "I", "Hf", "N", "N", "Hf", "I", "I", "Hf", "N", "N", "Hf", "I", "I", "Hf", "N", "N", "Hf", "I", "I", "Hf", "N", "N", "Hf", "I", "I", "Hf", "N", "N", "Hf", "I"], "cell": [[9.757437, 0.0, 0.0], [-4.87872, 8.450188, 0.0], [0.0, 0.0, 27.214087]], "positions": [[4.180732, 0.806097, 7.0], [6.271747, 1.206399, 8.328531], [4.880666, 2.816275, 9.659253], [3.485932, 4.427461, 7.001056], [5.57745, 4.827752, 8.327903], [4.185785, 6.432959, 9.647955], [0.697137, 2.011806, 7.00144], [2.787672, 2.416215, 8.32877], [1.39276, 4.02307, 9.66136], [2.787178, 8.047205, 7.000853], [-0.000977, 0.000182, 8.328037], [8.356801, 1.606086, 9.655062], [-0.000424, 5.632944, 7.002689], [2.090274, 6.035579, 8.330329], [0.696844, 7.646547, 9.660065], [6.970322, 3.217474, 7.0002], [-0.696704, 3.62067, 8.330571], [-2.086606, 5.233388, 9.655859], [-3.484913, 6.841186, 7.001066], [-1.393653, 7.243772, 8.328978], [2.088683, 0.408387, 9.648248], [0.30998, 5.803474, 20.213785], [1.703668, 7.413303, 18.020374], [2.400744, 5.401475, 17.621014], [1.702436, 7.412969, 15.887919], [2.400942, 5.401349, 15.48978], [0.308665, 5.802581, 13.287634], [3.097684, 3.389166, 20.213946], [4.491561, 4.998356, 18.020101], [5.18846, 2.986751, 17.621299], [4.491407, 4.998587, 15.887536], [5.18908, 2.987067, 15.487757], [3.098777, 3.38872, 13.288969], [5.885708, 0.97486, 20.214015], [7.279469, 2.584303, 18.020005], [7.976651, 0.572173, 17.621351], [7.280022, 2.584043, 15.887131], [7.976639, 0.571606, 15.489349], [5.886652, 0.976756, 13.287376], [6.582676, 4.596246, 20.213809], [-1.780712, 6.205706, 18.02029], [-1.083787, 4.193927, 17.620874], [-1.780355, 6.204779, 15.88802], [-1.083541, 4.193746, 15.48945], [6.577048, 4.592925, 13.294083], [-0.386677, 2.182035, 20.213797], [1.007009, 3.791591, 18.020182], [1.703788, 1.779438, 17.621141], [1.00754, 3.792296, 15.887841], [1.70366, 1.779793, 15.489666], [-0.381519, 2.184493, 13.295666], [-2.477814, 8.217918, 20.213956], [3.795007, 1.377294, 18.020045], [-0.387142, 7.815473, 17.621702], [3.795324, 1.377596, 15.887061], [-0.38757, 7.815229, 15.489267], [-2.474801, 8.211974, 13.304082], [3.794814, 7.010412, 20.214087], [0.310127, 0.170051, 18.020382], [5.885964, 6.607931, 17.620648], [0.310098, 0.170617, 15.888275], [5.885868, 6.608563, 15.490274], [3.791225, 7.016606, 13.304458]]}}, "notes_on_the_results": {"warnings": ["One barrier is too near zero for this method to settle the type of alignment."]}, "run_times": ["r²SCAN+rVV10 relaxation of a free sheet in VASP, on 9×9 k-points, 2 runs (3 to 6 atoms): 258 to 476 s each on 16 vCPUs (Intel Xeon).", "r²SCAN and HSE06 bands of a free sheet in VASP, on 12×12 k-points, 2 runs (3 to 6 atoms): 101 to 1,284 s each on 16 vCPUs (AMD EPYC).", "r²SCAN bands of a free sheet with spin–orbit coupling in VASP, on 24×24 k-points, 2 runs (3 to 6 atoms): 111 to 400 s each on 16 vCPUs (AMD EPYC).", "r²SCAN+rVV10 search for the stack's spacing in VASP, on 3×3 k-points (63 atoms): 2,016 s on 16 vCPUs (AMD EPYC).", "r²SCAN+rVV10 relaxation of the stack in VASP, on 3×3 k-points (63 atoms): 3,378 s on 16 vCPUs (AMD EPYC).", "r²SCAN+rVV10 energy and dipole of the stack in VASP, on 3×3 k-points (63 atoms): 1,741 s on 16 vCPUs (AMD EPYC).", "r²SCAN+rVV10 energy and dipole of the stack's lower sheet in VASP, on 3×3 k-points (21 atoms): 328 s on 16 vCPUs (AMD EPYC).", "r²SCAN+rVV10 energy and dipole of the stack's upper sheet in VASP, on 3×3 k-points (42 atoms): 1,718 s on 16 vCPUs (AMD EPYC)."]}